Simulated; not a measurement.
{"formula": "CaAg8Ga4", "space_group": "I4/mmm", "property": "Bader charges", "method": {"name": "r²SCAN, with Bader's analysis of the density", "program": "our DFT code", "known_error": "In our tests on over 100 crystals, our DFT code's and VASP's mean charges of an element differed by 0.01 e in the median, and by about 0.3 e at most, in perchlorates, where our DFT code's match a calculation with all the electrons."}, "notes": ["Sites are numbered by element in the order of the structure's list, and are given only where an element's atoms differ by 0.05 e or more.", "A Bader charge is not an oxidation state: in a salt it's usually smaller, and in an alloy it also counts how the atoms share the space.", "Our own script averages the atoms' charges, and gives any maximum of the density on a bond between two like atoms of a non-metal or metalloid to those atoms.", "Electrons between the atoms, as in an electride, count as an atom's unless the density has a maximum there."], "structure": {"cell": {"a": 9.356, "c": 5.296}, "sites": [["Ca", "2a", 0, 0, 0], ["Ag", "8i", 0.3485, 0, 0], ["Ag", "8j", 0.2824, 0.5, 0], ["Ga", "8f", 0.25, 0.25, 0.25]], "relaxed_in": "r²SCAN", "starting_structure": "a calculated one from the Alexandria database"}, "values": {"mean_charges_e": {"Ca": 1.44, "Ag": -0.23, "Ga": 0.09}, "charges_of_unlike_sites_e": {"Ag1": -0.15, "Ag2": -0.3}, "mean_basin_volumes_Å3": {"Ca": 14.3, "Ag": 19.3, "Ga": 15.8}}, "ground_state": {"method": "r²SCAN", "program": "our DFT code", "energy_above_hull_meV_per_atom": 31, "magnetic_order": "none"}, "run_times": {"this_property": ["Our DFT code, r²SCAN single point with Bader charges (13 atoms, 384 k-points): 36 s on 4 vCPUs (AMD EPYC)."]}}